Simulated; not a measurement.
{"formula": "Pb2ZrTiO6", "space_group": "Cm", "property": "surface energy and band edges", "of": {"face": "(0 0 1)", "terminations": ["Pb, with O at 0.15 Å beneath it as cut", "2 O, with Zr at 0.09 Å beneath it as cut"]}, "method": {"name": "r²SCAN on a slab", "program": "dft"}, "notes": ["Those differ slightly, which adds to the error of any difference between the runs, and can by itself fail a check.", "The cut breaks 11.6 Pb–O (2.53 Å) and 5.8 Zr–O (2.15 Å) bonds per nm², for the two new faces together.", "The slab's two sides differ, so its energy and stress are their means, and any pair of numbers is in the order of the terminations.", "The slab is bare and stoichiometric. A learned potential (PET-OMat) chose its cut.", "The values leave out spin–orbit coupling.", "The remaining notes are on the crystal's structure and ground state.", "In a wide-gap oxide of Ti, V, Nb, Ta, Mo or W, the gap in r²SCAN is typically 0 to 15% below the measured edge of absorption, by our tests.", "With spin–orbit coupling a gap in r²SCAN is usually too narrow, so it needn't be nearer the real one than the gap without."], "caution": "Some of these results are doubtful; see the notes after them.", "values": {"mean_surface_energy_J_per_m2": null, "ionisation_energy_eV": null, "electron_affinity_eV": null}, "structure": {"cell": {"a": 5.962, "b": 5.804, "c": 7.983, "beta": 90.44}, "sites": [["Pb", "2a", 0, 0, 0], ["Pb", "2a", 0.001, 0, 0.5207], ["Zr", "2a", 0.4454, 0, 0.2727], ["Ti", "2a", 0.4693, 0, 0.7731], ["O", "2a", 0.3984, 0, 0.0136], ["O", "2a", 0.4001, 0, 0.5399], ["O", "4b", 0.1559, 0.2506, 0.7797], ["O", "4b", 0.1641, 0.2363, 0.2844]], "relaxed_in": "r²SCAN", "starting_structure": "a calculated one from the Materials Project", "slab": {"atoms": 30, "thickness_A": 23.9, "surface_cell": {"a": 4.16, "b": 4.16, "gamma": 91.5}}}, "ground_state": {"method": "r²SCAN", "program": "dft", "energy_above_hull_meV_per_atom": 29, "magnetic_order": "none"}, "notes_on_the_results": {"notes": ["As cut, the slab has an electric field inside, from a polar cut or from charge that passes between its sides, and it wasn't relaxed. Another termination of this face needn't have one. Such a field tilts a slab's levels, and makes its energy depend on its thickness. So its figures are unreliable, and none is given as a value.", "The remaining notes are on the crystal's structure and ground state.", "The crystal's relaxation began in space group P1 with 10 atoms in the primitive cell, and ended within 0.03 Å of the higher symmetry of space group Cm.", "Another structure of this formula, one from the Materials Project in space group P4mm, lies 8 meV per atom below the crystal."], "on_the_method": {"known_error": "None applies, since it gives no value."}}, "run_times": {"this_property": ["The learned potential PET-OMat, first guess at the structure, which DFT may not use (10 atoms): 11 s on 4 vCPUs (AMD EPYC).", "The learned potential PET-OMat, screening and relaxations of candidate slabs, 6 runs (at most 128 atoms): from 50 s (1 face) to 5.4 min (12 faces) on 16 vCPUs, summing to 13 min.", "r²SCAN single point, 2 runs (30 atoms, cell with vacuum): 38 s (25 k-points) and 2.8 min (169 k-points) on 16 vCPUs (AMD EPYC).", "r²SCAN single point, 5 runs: from 16 s (10 atoms, 108 k-points) to 31 s (20 atoms, 54 k-points) on 4 vCPUs (AMD EPYC), summing to 1.8 min.", "r²SCAN single point, 29 runs: from 9 s (20 atoms, 63 k-points) to 8.4 min (100 atoms, 49 k-points, cell with vacuum) on 16 vCPUs, summing to 48 min.", "r²SCAN relaxation in a fixed cell, 4 runs (9 k-points, cell with vacuum): from 31 s (40 atoms, 8 steps) to 82 s (60 atoms, 9 steps) on 16 vCPUs (AMD EPYC), summing to 3.6 min.", "r²SCAN single point with band energies, 2 runs (60 atoms, 12 k-points, bands at 29 k-points, cell with vacuum): 87 to 88 s each on 16 vCPUs (AMD EPYC).", "r²SCAN single point with band energies, 2 runs (10 atoms, bands at 1 k-point): 12 s (50 k-points) and 13 s (60 k-points) on 4 vCPUs (AMD EPYC).", "HSE06 single point with band energies (10 atoms, 50 k-points, bands at 4 k-points): 19 s on 16 vCPUs (AMD EPYC).", "HSE06 single point, 2 runs (40 atoms, 6 k-points, cell with vacuum): 17 to 19 min each on 16 vCPUs (AMD EPYC).", "Together these used 29 vCPU-hours.", "These runs were for 11 cuts of its faces together."]}}